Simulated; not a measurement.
{"formula": "Hf2ON2", "space_group": "P1", "property": "band gap", "method": {"name": "HSE06, without phonons or spin–orbit coupling, but for the values that name the coupling", "program": "dft", "known_error": "In our tests on 150 semiconductors to which it gave 1 to 4 eV, HSE06 missed the measured gap by 0.3 eV on average, and was up to about 1 eV too narrow in ionic ones."}, "notes": ["The change that spin–orbit coupling makes to the gap is from HSE06 made self-consistent with it."], "values": {"band_gap_eV": 3.21, "gap_type": "direct", "valence_top_at": "Γ", "conduction_bottom_at": "Γ", "least_direct_gap_eV": 3.21, "band_gap_with_spin_orbit_eV": 3.21, "least_direct_gap_with_spin_orbit_eV": 3.21}, "structure": {"cell": {"a": 8.698, "b": 8.701, "c": 8.708, "alpha": 109.4, "beta": 109.53, "gamma": 109.43}, "sites": [["Hf", "1a", 0, 0, 0], ["Hf", "1a", 0.0003, 0.4988, 0.5009], ["Hf", "1a", 0.0344, 0.7406, 0.2729], ["Hf", "1a", 0.2194, 0.9568, 0.745], ["Hf", "1a", 0.2521, 0.2051, 0.4489], ["Hf", "1a", 0.2537, 0.7054, 0.961], ["Hf", "1a", 0.295, 0.5288, 0.2456], ["Hf", "1a", 0.4754, 0.2478, 0.2118], ["Hf", "1a", 0.5093, 0.9967, 0.4893], ["Hf", "1a", 0.517, 0.4935, 0.0045], ["Hf", "1a", 0.5349, 0.7457, 0.7899], ["Hf", "1a", 0.7242, 0.4474, 0.744], ["Hf", "1a", 0.7468, 0.271, 0.0279], ["Hf", "1a", 0.7627, 0.78, 0.5295], ["Hf", "1a", 0.7833, 0.0215, 0.2396], ["Hf", "1a", 0.9593, 0.2307, 0.707], ["O", "1a", 0.0412, 0.4783, 0.2586], ["O", "1a", 0.0583, 0.2698, 0.5133], ["O", "1a", 0.2305, 0.4444, 0.9603], ["O", "1a", 0.2417, 0.9545, 0.006], ["O", "1a", 0.2792, 0.0042, 0.5434], ["O", "1a", 0.4547, 0.4559, 0.7199], ["O", "1a", 0.4911, 0.7478, 0.5279], ["O", "1a", 0.7694, 0.7133, 0.751], ["N", "1a", 0.0183, 0.0378, 0.7728], ["N", "1a", 0.2254, 0.2646, 0.2304], ["N", "1a", 0.2642, 0.7612, 0.2222], ["N", "1a", 0.2782, 0.7323, 0.7202], ["N", "1a", 0.4671, 0.2165, 0.9463], ["N", "1a", 0.5105, 0.227, 0.4607], ["N", "1a", 0.5352, 0.759, 0.0387], ["N", "1a", 0.5472, 0.5265, 0.2664], ["N", "1a", 0.732, 0.9792, 0.4498], ["N", "1a", 0.7351, 0.2541, 0.271], ["N", "1a", 0.7412, 0.2135, 0.7655], ["N", "1a", 0.7618, 0.0201, 0.9773], ["N", "1a", 0.7771, 0.5358, 0.0278], ["N", "1a", 0.958, 0.7177, 0.4792], ["N", "1a", 0.9708, 0.5035, 0.7343], ["N", "1a", 0.9977, 0.9504, 0.2273]], "relaxed_in": "r²SCAN", "starting_structure": "a calculated one from the Materials Project"}, "ground_state": {"method": "r²SCAN", "program": "dft", "energy_above_hull_meV_per_atom": 0, "band_gap_eV": 2.47, "band_gap_with_spin_orbit_eV": 2.47, "magnetic_order": "none"}, "run_times": {"this_property": ["HSE06 single point with band energies (40 atoms, 3×3×3 k-mesh, bands at 8 k-points): 2.4 min on 32 vCPUs (AMD EPYC).", "HSE06 single point (40 atoms, 8 k-points): 47 s on 16 vCPUs (AMD EPYC).", "HSE06+SOC single point (40 atoms, 8 k-points): 5.2 min on 32 vCPUs (AMD EPYC).", "Together these used 4.3 vCPU-hours."]}}